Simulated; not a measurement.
{"formula": "Al(OH)3", "space_group": "P2_12_12_1", "property": "piezoelectric response", "method": {"name": "r²SCAN, from the Berry phases and stresses of strained cells, the Born charges and the vibrations at Γ, at 0 K", "program": "dft", "known_error": "In our tests of r²SCAN on three crystals like wurtzite, d₃₃ was 2 to 20% from the measured one, and a soft crystal's coefficients, or those whose electrons' and atoms' parts largely cancel, can be much further off."}, "notes": ["The H nuclei's zero-point motion is left out, and can change the response greatly where a hydrogen bond is short or a group of atoms turns easily.", "The coefficients are the independent ones of one domain, in Voigt's notation, with x along a and y in the plane of a and b. e is for a held strain, and d for a free crystal. Both change sign in the inverted crystal.", "The remaining notes are on the crystal's structure and ground state.", "The gap in r²SCAN is typically 20 to 30% too narrow, by our tests."], "caution": "Some of these results are doubtful; see the notes after them.", "values": {"largest_longitudinal_e_C_per_m2": 0.07, "largest_longitudinal_d_pC_per_N": 0.4, "largest_shear_d_pC_per_N": 1.8, "size_of_hydrostatic_d_pC_per_N": 0.0, "largest_longitudinal_g_mV_m_per_N": 7.2, "largest_thickness_coupling_k2_percent": 0.0, "largest_shear_thickness_coupling_k2_percent": 0.1, "largest_clamped_film_e31f_C_per_m2": 0.14, "largest_harvesting_figure_GPa": 0.35, "e_C_per_m2": {"e14": -0.14, "e25": 0.0, "e36": -0.04}, "d_pC_per_N": {"d14": -1.8, "d25": 0.0, "d36": -0.3}, "elastic_constants_GPa": {"C11": 200, "C12": 51.3, "C13": 23.2, "C22": 234, "C23": 24.8, "C33": 269, "C44": 80.0, "C55": 83.6, "C66": 110}}, "structure": {"cell": {"a": 5.055, "b": 5.12, "c": 7.238}, "sites": [["Al", "4a", 0.2477, -0.0002, 0.4995], ["O", "4a", 0.07, 0.3163, 0.4373], ["O", "4a", 0.0826, 0.3194, 0.0569], ["O", "4a", 0.1352, 0.0357, 0.75], ["H", "4a", 0.0362, 0.1987, 0.7531], ["H", "4a", 0.0779, 0.3294, 0.3017], ["H", "4a", 0.2112, 0.4556, 0.0222]], "relaxed_in": "r²SCAN", "starting_structure": "a calculated one from the Materials Project"}, "ground_state": {"method": "r²SCAN", "program": "dft", "energy_above_hull_meV_per_atom": 0, "magnetic_order": "none"}, "notes_on_the_results": {"notes": ["The longitudinal e is largest in size along (x, y, z) = (0.58, 0.58, 0.58), at −0.07 C/m². Of that, −0.01 comes from the electrons with the atoms held, and −0.06 from the atoms' shifts, to which the vibration at 298 cm⁻¹ (88% O, by kinetic energy) gives −0.08.", "A plate's most nearly longitudinal thickness vibration has a coupling k² of under 0.1%, however the plate is cut. A shear thickness vibration's k² is up to 0.1%, with the normal along (x, y, z) = (0.68, 0.00, 0.73). Its motion is along (x, y, z) = (0.00, 1.00, 0.00), with an e of 0.09 C/m² in size and a stiffness at zero field of 93.8 GPa. The static permittivity along that normal is 6.8.", "In a film that its substrate holds in the plane, the transverse coefficient e₃₁,f, which is the charge on its faces for a stretch in the plane, is up to 0.14 C/m² in size, with the film's normal along a. With that normal, e₃₁,f is −0.14 C/m² for a stretch along (x, y, z) = (0.00, 0.71, 0.71), against +0.14 for one across that. Of the −0.14, −0.01 comes from the electrons with the atoms held, and −0.13 from the atoms' shifts, to which the vibration at 298 cm⁻¹ (88% O, by kinetic energy) gives −0.21. The harvesting figure e₃₁,f²/ε is up to 0.35 GPa, with the normal along a, where the film's relative permittivity is 6.7.", "In size, the largest longitudinal d is 0.4 pC/N, along (x, y, z) = (0.58, 0.58, 0.58). The largest voltage coefficient g of a plate with electrodes on its faces, which is d over the free crystal's permittivity, both along its normal, is 7.2 mV m/N, along (x, y, z) = (0.58, 0.58, 0.57). The largest shear coefficient of any cut is 1.8 pC/N in size, with the field along a, and the shear in the plane normal to the field. The crystal isn't polar, so an equal pressure on all sides gives no polarisation.", "Without the outer atoms of its molecular groups or complex anions, the crystal is within 0.2 Å of having an inversion centre. So the effect rests on the orientation that those have here."]}, "run_times": {"this_property": ["r²SCAN DFPT Γ-point phonons, permittivity and Born charges with their ground state (28 atoms, 72 k-points, further k-points of its own for the field's response): 46 s on 16 vCPUs (AMD EPYC).", "r²SCAN single point with Berry-phase polarisation, 7 runs (28 atoms, 100 k-points): 16 to 23 s each on 4 vCPUs (AMD EPYC), summing to 2.1 min.", "Together these used 21 vCPU-minutes."]}}